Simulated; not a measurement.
{"formula": "Co2Al5", "space_group": "P6_3/mmc", "property": "phonon spectrum", "method": {"name": "harmonic phonons by finite displacements in r²SCAN", "program": "The DFT code for the forces and phonopy 4.13 for the interpolation, with our own scripts for the force constants and sums", "known_error": "In our tests on crystals that r²SCAN makes metals without moments, the entropy at 298 K was typically 2% from the measured one and at worst 13% too low (13 crystals), the highest optical frequency at Γ, without any longitudinal shift, typically 4% and at worst 14% (14), and the zone's boundary wasn't tested."}, "notes": ["The force constants are from frozen waves at 4 distinct wavevectors, on a superlattice that is at least 15 Å across.", "The electrons are smeared by 0.15 eV, which weakens any anomaly that comes from the Fermi surface.", "The sums over the modes are given whether or not the crystal survives to each temperature, and leave out anharmonicity, thermal expansion and the electrons' part.", "The k-points can move a metal's low modes far: in our tests a denser mesh raised one by half in one metal, and made a large imaginary one real in another.", "An instability that the Fermi surface causes between the calculated wavevectors could be missed, as could a weak one to a uniform strain.", "The Debye temperature is that of a Debye spectrum with the same mean frequency, and can lie far from the usual one, which rests on the sound waves.", "The dispersion's lines are in the reciprocal axes of the conventional cell, and run from Γ up to the wave that doubles the primitive cell. A point with * is interpolated, which is least sure for the lowest branches, and can make a real mode imaginary."], "structure": {"cell": {"a": 7.613, "c": 7.52}, "sites": [["Co", "2c", "1/3", "2/3", 0.25], ["Co", "6h", 0.8731, 0.7462, 0.25], ["Al", "2a", 0, 0, 0], ["Al", "6h", 0.5318, 0.0636, 0.25], ["Al", "12k", 0.1938, 0.3876, 0.061]], "relaxed_in": "r²SCAN", "starting_structure": "a measured one from the Crystallography Open Database"}, "values": {"has_imaginary_modes": false, "highest_frequency_cm-1": 475, "optical_frequencies_at_gamma_cm-1": [160, 160, 160, 160, 160, 171, 171, 172, 172, 176, 178, 180, 180, 184, 184, 184, 199, 201, 201, 201, 202, 202, 203, 203, 204, 208, 219, 220, 220, 222, 227, 227, 228, 228, 231, 231, 234, 242, 242, 244, 246, 248, 248, 251, 264, 264, 280, 287, 291, 298, 300, 300, 319, 324, 324, 328, 328, 329, 329, 331, 340, 348, 348, 369, 369, 371, 372, 372, 384, 384, 393, 396, 398, 419, 427, 430, 430, 450, 450, 469, 469], "frequencies_at_zone_boundary_cm-1": {"M": [90, 112, 114, 118, 135, 152, 153, 155, 165, 170, 172, 172, 172, 173, 175, 182, 183, 183, 188, 189, 192, 192, 196, 201, 202, 207, 209, 209, 215, 217, 220, 223, 224, 224, 224, 229, 232, 236, 237, 238, 242, 244, 250, 251, 252, 254, 257, 258, 269, 270, 278, 278, 298, 300, 301, 309, 312, 315, 326, 326, 329, 330, 331, 347, 348, 348, 366, 368, 377, 377, 380, 387, 390, 392, 400, 406, 408, 418, 425, 431, 450, 459, 473, 475], "A": [100, 100, 100, 100, 156, 156, 168, 168, 173, 173, 173, 173, 182, 182, 182, 182, 185, 185, 191, 191, 191, 191, 193, 193, 193, 193, 197, 197, 212, 212, 221, 221, 224, 224, 224, 224, 229, 229, 229, 229, 243, 243, 246, 246, 246, 246, 275, 275, 284, 284, 289, 289, 289, 289, 316, 316, 328, 328, 328, 328, 335, 335, 335, 335, 335, 335, 368, 368, 368, 368, 389, 389, 396, 396, 412, 412, 412, 412, 424, 424, 460, 460, 460, 460], "L": [121, 121, 126, 126, 140, 140, 140, 140, 164, 164, 173, 173, 177, 177, 179, 179, 184, 184, 188, 188, 194, 194, 195, 195, 204, 204, 208, 208, 211, 211, 215, 215, 226, 226, 226, 226, 231, 231, 234, 234, 247, 247, 248, 248, 259, 259, 260, 260, 269, 269, 277, 277, 301, 301, 307, 307, 321, 321, 323, 323, 327, 327, 339, 339, 340, 340, 369, 369, 375, 375, 386, 386, 398, 398, 406, 406, 414, 414, 422, 422, 464, 464, 467, 467]}, "dispersion_cm-1": {"(ζ, 0, 0)": {"ζ = 0": [0, 0, 0, 160, 160, 160, 160, 160, 171, 171, 172, 172, 176, 178, 180, 180, 184, 184, 184, 199, 201, 201, 201, 202, 202, 203, 203, 204, 208, 219, 220, 220, 222, 227, 227, 228, 228, 231, 231, 234, 242, 242, 244, 245, 248, 248, 251, 264, 264, 280, 287, 291, 298, 300, 300, 319, 324, 324, 328, 328, 329, 329, 331, 340, 348, 348, 369, 369, 371, 372, 372, 384, 384, 393, 396, 398, 419, 427, 430, 430, 450, 450, 469, 469], "ζ = 1/4*": [52, 60, 91, 144, 147, 155, 159, 159, 163, 163, 173, 174, 174, 176, 178, 180, 184, 187, 189, 193, 195, 195, 196, 198, 201, 205, 209, 210, 216, 221, 221, 224, 225, 225, 228, 229, 230, 230, 234, 240, 241, 242, 243, 245, 248, 250, 250, 267, 271, 280, 280, 285, 291, 299, 308, 313, 317, 319, 325, 325, 328, 330, 330, 346, 347, 348, 368, 368, 375, 375, 376, 386, 391, 396, 397, 400, 409, 425, 428, 429, 450, 455, 471, 472], "ζ = 1/2": [90, 112, 114, 118, 135, 152, 153, 155, 165, 170, 172, 172, 172, 173, 175, 182, 183, 183, 188, 189, 192, 192, 196, 201, 202, 207, 209, 209, 215, 217, 220, 223, 224, 224, 224, 229, 232, 236, 237, 238, 242, 244, 250, 251, 252, 254, 257, 258, 269, 270, 278, 278, 298, 300, 301, 309, 312, 315, 326, 326, 329, 330, 331, 347, 348, 348, 366, 368, 377, 377, 380, 387, 390, 392, 400, 406, 408, 418, 425, 431, 450, 459, 473, 475]}, "(ζ, ζ, 0)": {"ζ = 0": [0, 0, 0, 160, 160, 160, 160, 160, 171, 171, 172, 172, 176, 178, 180, 180, 184, 184, 184, 199, 201, 201, 201, 202, 202, 203, 203, 204, 208, 219, 220, 220, 222, 227, 227, 228, 228, 231, 231, 234, 242, 242, 244, 245, 248, 248, 251, 264, 264, 280, 287, 291, 298, 300, 300, 319, 324, 324, 328, 328, 329, 329, 331, 340, 348, 348, 369, 369, 371, 372, 372, 384, 384, 393, 396, 398, 419, 427, 430, 430, 450, 450, 469, 469], "ζ = 1/3*": [114, 114, 122, 126, 127, 127, 144, 144, 168, 171, 171, 176, 176, 177, 178, 183, 184, 185, 185, 191, 195, 195, 202, 205, 205, 206, 209, 211, 211, 212, 216, 216, 223, 227, 227, 228, 228, 234, 234, 234, 243, 244, 244, 251, 257, 257, 260, 260, 271, 276, 276, 279, 279, 291, 314, 314, 314, 314, 316, 329, 330, 330, 338, 344, 344, 348, 360, 375, 375, 378, 391, 391, 391, 391, 394, 394, 417, 417, 419, 431, 456, 456, 475, 475], "ζ = 1/2": [90, 112, 114, 118, 135, 152, 153, 155, 165, 170, 172, 172, 172, 173, 175, 182, 183, 183, 188, 189, 192, 192, 196, 201, 202, 207, 209, 209, 215, 217, 220, 223, 224, 224, 224, 229, 232, 236, 237, 238, 242, 244, 250, 251, 252, 254, 257, 258, 269, 270, 278, 278, 298, 300, 301, 309, 312, 315, 326, 326, 329, 330, 331, 347, 348, 348, 366, 368, 377, 377, 380, 387, 390, 392, 400, 406, 408, 418, 425, 431, 450, 459, 473, 475]}, "(0, 0, ζ)": {"ζ = 0": [0, 0, 0, 160, 160, 160, 160, 160, 171, 171, 172, 172, 176, 178, 180, 180, 184, 184, 184, 199, 201, 201, 201, 202, 202, 203, 203, 204, 208, 219, 220, 220, 222, 227, 227, 228, 228, 231, 231, 234, 242, 242, 244, 245, 248, 248, 251, 264, 264, 280, 287, 291, 298, 300, 300, 319, 324, 324, 328, 328, 329, 329, 331, 340, 348, 348, 369, 369, 371, 372, 372, 384, 384, 393, 396, 398, 419, 427, 430, 430, 450, 450, 469, 469], "ζ = 1/4*": [53, 53, 86, 137, 137, 162, 169, 169, 173, 175, 175, 177, 177, 178, 178, 182, 184, 187, 187, 187, 192, 192, 202, 202, 202, 202, 204, 207, 212, 217, 217, 219, 220, 221, 222, 222, 229, 229, 235, 235, 237, 244, 244, 246, 246, 246, 264, 273, 273, 278, 282, 291, 298, 298, 303, 325, 326, 326, 328, 328, 330, 330, 331, 336, 343, 343, 369, 369, 369, 369, 378, 394, 395, 395, 396, 396, 421, 425, 425, 426, 453, 453, 466, 466], "ζ = 1/2": [100, 100, 100, 100, 156, 156, 168, 168, 173, 173, 173, 173, 182, 182, 182, 182, 185, 185, 191, 191, 191, 191, 193, 193, 193, 193, 197, 197, 212, 212, 221, 221, 224, 224, 224, 224, 229, 229, 229, 229, 243, 243, 246, 246, 246, 246, 275, 275, 284, 284, 289, 289, 289, 289, 316, 316, 328, 328, 328, 328, 335, 335, 335, 335, 335, 335, 368, 368, 368, 368, 389, 389, 396, 396, 412, 412, 412, 412, 424, 424, 460, 460, 460, 460]}}, "density_of_states": {"bin_width_cm-1": 25, "percent_of_modes": [0, 0, 0, 1, 2, 4, 8, 13, 11, 13, 6, 5, 6, 9, 4, 6, 5, 1, 5]}, "mean_frequency_cm-1": 268, "mean_frequency_by_element_cm-1": {"Co": 215, "Al": 289}, "debye_temperature_of_the_mean_frequency_K": 513, "widest_gap_cm-1": 19, "branch_groups": [{"branches": 66, "range_cm-1": [0, 349], "kinetic_energy_percent": {"Al": 66, "Co": 34}}, {"branches": 14, "range_cm-1": [360, 431], "kinetic_energy_percent": {"Al": 91}}, {"branches": 4, "range_cm-1": [450, 475], "kinetic_energy_percent": {"Al": 96}}], "zero_point_energy_meV_per_atom": 49.8, "vibrational_free_energy_meV_per_atom": {"50 K": 50, "100 K": 49, "200 K": 39, "298 K": 20, "600 K": -76, "1000 K": -262}, "vibrational_entropy_J_per_K_mol_atoms": {"50 K": 0.6, "100 K": 4.3, "200 K": 14.1, "298 K": 22.1, "600 K": 38.1, "1000 K": 50.6}, "isochoric_heat_capacity_J_per_K_mol_atoms": {"50 K": 2.1, "100 K": 9.4, "200 K": 18.3, "298 K": 21.5, "600 K": 24.0, "1000 K": 24.6}, "isochoric_specific_heat_at_298_K_J_per_g_K": 0.596, "mean_on_site_force_constant_N_per_m": {"Co": 175, "Al": 147}, "rms_displacement_along_one_axis_at_298_K_Å": {"Co": 0.063, "Al": 0.075}, "rms_displacement_along_one_axis_at_0_K_Å": {"Co": 0.038, "Al": 0.05}, "rms_displacement_by_axis_at_298_K_Å": {"Co": {"c": 0.06, "perpendicular to c": 0.064}, "Al": {"c": 0.078, "perpendicular to c": 0.073}}}, "measured": ["Measured: Debye temperature 601 K (single crystal, calorimetric, relaxation calorimetry)."], "ground_state": {"method": "r²SCAN", "program": "dft", "energy_above_hull_meV_per_atom": 0, "magnetic_order": "none"}, "notes_on_the_results": {"notes": ["The zone's boundary is listed only where a wave doubles the cell. The softest mode there has 52% of its kinetic energy on Co and 48% on Al, and moves the atoms mostly perpendicular to c."]}, "run_times": {"this_property": ["r²SCAN single point, 44 runs: from 14 s (28 atoms, 384 k-points) to 8.0 min (56 atoms, 192 k-points) on 16 vCPUs (AMD EPYC), summing to 3.2 h.", "phonopy, phonon spectrum and thermal properties from given force constants (28 atoms): 2 s on 4 vCPUs (AMD EPYC).", "phonopy, phonon density of states from given force constants (28 atoms): 2 s on 4 vCPUs (AMD EPYC).", "phonopy, phonon dispersion from given force constants (28 atoms): 1 s on 4 vCPUs (AMD EPYC).", "Together these used 52 vCPU-hours."]}}